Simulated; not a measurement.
{"formula": "V5Cr4Zn", "space_group": "P4/mmm", "property": "magnetic ground state among collinear orders", "method": {"name": "r²SCAN", "program": "dft", "known_error": "On metals of V to Ni other than oxides and halides in our tests, it told rightly whether a magnet has a net moment or is an antiferromagnet in 82 of 96, made strong magnets' net moments 14% too large on average, and gave moments to 13 of 22 that have no magnetic order. Its competing phases and elements may have used any of our builds. Put on one zero, their energies agreed within 0.13 meV per atom in nine of ten, but about one magnetic run in fifty ended in another state."}, "notes": ["The moments are spins alone, and a site's is that within a sphere whose radius is about 0.4 of its atom's shortest bond.", "A label such as V1 counts that element's sites, in the structure's order.", "r²SCAN puts the magnetic metals Cr, Fe and Co too low in energy beside many of their compounds, so one that has been made can seem unstable, most of all where that element is among its competing phases.", "Plain r²SCAN's moments in the antiferromagnetic metals that we tested were about right where the measured ones are large, but 1 to 2 μB too high where those are about 2 μB or less. Plain r²SCAN also gives moments, small or large, to many metals that have no magnetic order."], "caution": "Some of these results are doubtful; see the notes after them.", "structure": {"cell": {"a": 2.971, "c": 14.677}, "sites": [["V", "1a", 0, 0, 0], ["V", "2g", 0, 0, 0.1994], ["V", "2g", 0, 0, 0.3916], ["Cr", "2h", 0.5, 0.5, 0.0996], ["Cr", "2h", 0.5, 0.5, 0.2999], ["Zn", "1d", 0.5, 0.5, 0.5]], "relaxed_in": "r²SCAN", "starting_structure": "a calculated one from the Alexandria database"}, "values": {"magnetic_order": "antiferromagnetic", "kind_of_order_is_decided_in_this_method": true, "net_moment_μB_per_formula_unit": 0.0, "site_moments_μB": {"V1": [1.08, -1.08], "V2": [1.0, -1.0], "V3": [1.1, -1.1], "Cr1": [1.74, -1.74], "Cr2": [1.44, -1.44]}, "list_of_orders": [{"order": "the ground state's order (spins opposed in all of the Cr2–V3 pairs at 2.48 Å, all of the Cr1–V1 pairs at 2.55 Å and all of the V3–V3 pairs at 3.17 Å)", "energy_meV_per_magnetic_atom": -5.7}, {"order": "spins opposed in all of the Cr2–V3 pairs at 2.48 Å, all of the Cr1–V1 pairs at 2.55 Å and none of the V3–V3 pairs at 3.17 Å (0.6 to 1.1 μB on V)", "energy_meV_per_magnetic_atom": 0}, {"order": "spins opposed in all of the Cr2–V3 pairs at 2.48 Å and all of the V3–V3 pairs at 3.17 Å (1.0 μB on only 4/5 of the V)", "energy_meV_per_magnetic_atom": 7.6}]}, "ground_state": {"method": "r²SCAN", "program": "dft", "energy_above_hull_meV_per_atom": 43}, "notes_on_the_results": {"notes": ["By their coarse meshes of k-points, the list's energies can be several meV off.", "Spins are opposed in all of the Cr2–V3 pairs at 2.49 Å and in all of the Cr1–V1 pairs at 2.56 Å. The spins form alternating (001) layers, 1.4 to 3.2 Å apart.", "This is the lowest state found from 87 collinear starts. The list's distances and energies, per V or Cr atom, are from rougher runs with fewer k-points, on the structure relaxed from parallel spins. With the two compared states relaxed and with the full k-points, this state lies 5.8 meV per V or Cr atom below the state that parallel spins led to. Some spins of a parallel start turned over by themselves, so there is no relaxed parallel state to compare with. The list leaves out the state without moments, which lies at +31."]}}